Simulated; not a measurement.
{"formula": "Sc6Ag2Al", "space_group": "Immm", "property": "plasma frequency and Fermi velocity", "method": {"name": "r²SCAN", "program": "The DFT code and BoltzTraP2 26.3.1", "known_error": "In our tests on 28 metals, its plasma frequencies missed the measured ones by 13% in the median and were mostly too high, most of all in the magnets Fe and FeSn, at 1.7 and 2.6 times the measured."}, "notes": ["BoltzTraP2 interpolated the bands from 591 irreducible k-points. The sums over the Fermi surface are at 300 K, without spin–orbit coupling. The plasma frequency is Drude's, unscreened. All electrons are taken to have one mean free path λ, which isn't calculated. Correlations that make electrons heavier are left out.", "These are the figures of the magnetic order that is given, and can change much with that order."], "caution": "The crystal's structure or ground state is in some doubt; see the notes after the results.", "structure": {"cell": {"a": 8.988, "b": 9.391, "c": 9.424}, "sites": [["Sc", "8l", 0, 0.1751, 0.2288], ["Sc", "8m", 0.3202, 0, 0.2711], ["Sc", "8n", 0.3006, 0.2479, 0], ["Ag", "4e", 0.1501, 0, 0], ["Ag", "4g", 0, 0.3593, 0], ["Al", "2b", 0, 0.5, 0.5], ["Al", "2c", 0.5, 0.5, 0]], "relaxed_in": "r²SCAN", "starting_structure": "a calculated one from the Alexandria database"}, "values": {"plasma_frequency_eV": 1.8, "rms_fermi_velocity_1e5_m_per_s": 1.86, "resistivity_times_mean_free_path_1e-16_ohm_m2": 31.4, "lowest_plasma_frequency_eV": 1.72, "highest_plasma_frequency_eV": 1.89, "resistivity_times_mean_free_path_along_best_axis_1e-16_ohm_m2": 30.5, "resistivity_times_mean_free_path_along_worst_axis_1e-16_ohm_m2": 33.1, "spin_polarisation_of_current_percent": 19}, "ground_state": {"method": "r²SCAN", "program": "dft", "energy_above_hull_meV_per_atom": 73, "magnetic_order": "ferromagnetic", "kind_of_order_is_decided_in_this_method": false}, "notes_on_the_results": {"notes": ["The plasma frequency is 1.89 eV along a, 1.79 along c and 1.72 along b, with a root mean square of 1.80.", "The resistivity times λ is 30.5 × 10⁻¹⁶ Ω m² along a, 30.8 along c and 33.1 along b, with a harmonic mean of 31.4.", "The mean plasma frequency is 1.39 eV for the majority spin and 1.14 eV for the minority spin, which add in squares. In these sums the two spins have 0.38 and 0.42 states per eV and atom, with root-mean-square velocities of 2.08 and 1.63 × 10⁵ m/s. With one relaxation time, the current's spin polarisation is 19%, in favour of the majority spin.", "The remaining notes are on the crystal's structure and ground state.", "The magnetic order is undecided, since the lowest states are too close to rank with confidence. DFT often gives a metal weak moments that the real one lacks, so this one's may not be real."]}, "run_times": {"this_property": ["r²SCAN single point with band energies, 7 runs (18 atoms, 6×6×6 k-mesh, spin-polarised): from 39 s (bands at 38 k-points) to 93 s (bands at 591 k-points) on 16 vCPUs (AMD EPYC), summing to 7.1 min.", "BoltzTraP2, band interpolation and Boltzmann transport, 4 runs (18 atoms, 25 bands): from 6 s (38 irreducible k-points) to 9 s (591 irreducible k-points) on 4 vCPUs (AMD EPYC), summing to 28 s.", "Together these used 1.9 vCPU-hours."]}}